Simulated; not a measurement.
{"formula": "Ag2GaAl2", "space_group": "R-3m", "property": "relaxed structure and formation energy", "method": {"name": "r²SCAN", "program": "dft", "known_error": "On alloys and other crystals with few anions or none in our tests, it missed measured formation enthalpies by 0.05 eV per atom and volumes by 1.5% on average. Its competing phases and elements may have used any of our builds. Put on one zero, their energies agreed within 0.13 meV per atom in nine of ten, but about one magnetic run in fifty ended in another state."}, "notes": ["A learned potential took the relaxation's first steps, and DFT finished it. No distortion of lower symmetry was looked for, except any that an order of spins or orbitals brings, so the crystal may be unstable against one.", "The hull is built from a list of measured and predicted phases of these elements, in the same method. Most of those were relaxed by a learned potential and then loosely by DFT, which in a few left the potential's cell as it was.", "In our tests the cohesive energies of 22 transition metals missed by 0.4 eV per atom on average, and a compound carries its elements' errors in proportion.", "The states at the Fermi level are averaged over about 0.1 eV.", "The formation energy is relative to fcc Ag, α-Ga and fcc Al.", "Our list of phases has no other structure of this formula, so none was compared."], "structure": {"cell": {"a": 2.972, "c": 32.623}, "sites": [["Ag", "6c", 0, 0, 0.2028], ["Ga", "3a", 0, 0, 0], ["Al", "6c", 0, 0, 0.3991]], "relaxed_in": "r²SCAN", "before_relaxation": {"source": "a calculated one from the Alexandria database", "space_group": "R-3m", "cell": {"a": 2.938, "c": 34.638}, "sites": [["Ag", "6c", 0, 0, 0.2018], ["Ga", "3a", 0, 0, 0], ["Al", "6c", 0, 0, 0.4013]]}}, "values": {"formation_energy_eV_per_atom": 0.007, "energy_above_hull_meV_per_atom": 42, "cohesive_energy_eV_per_atom": 3.15, "band_gap_eV": 0.0, "states_at_fermi_level_per_eV_per_atom": 0.25, "unenhanced_sommerfeld_coefficient_mJ_per_K2_per_mol_of_atoms": 0.59, "density_g_per_cm3": 6.78, "volume_Å3_per_atom": 16.63, "magnetic_order": "none", "dimensions_of_bonding": 3, "is_polar": false, "nearest_neighbours_Å": {"Ag–Al": 2.72, "Ga–Al": 2.75}, "neighbours": {"Ag": "3 Al at 2.72 Å and 9 Ag (3 at 2.92 and 6 at 2.97 Å) [cuboctahedron]", "Ga": "6 Al at 2.75 Å and 6 Ga at 2.97 Å [cuboctahedron]", "Al": "3 Ag at 2.72 Å, 3 Ga at 2.75 Å and 6 Al at 2.97 Å [cuboctahedron]"}, "lowest_mixture_of_other_formulas": [{"formula": "AgAl", "space_group": "Pmmn", "share_of_atoms": 0.8, "formation_energy_eV_per_atom": -0.043, "structure_is_from": "Alexandria"}, {"formula": "Ga", "share_of_atoms": 0.2}], "energy_above_that_mixture_meV_per_atom": 42}, "notes_on_the_results": {"notes": ["No lower state came from starting with parallel spins."]}, "run_times": {"relaxation_and_ground_state": ["The learned potential PET-MAD, first guess at the structure, which DFT may not use (5 atoms): 12 s on 4 vCPUs (AMD EPYC).", "r²SCAN single point, 5 runs (5 atoms): from 5 s (432 k-points, light settings) to 14 s (1,323 k-points) on 4 vCPUs (AMD EPYC), summing to 46 s.", "r²SCAN relaxation (5 atoms, 578 k-points, 7 steps): 15 s on 4 vCPUs (AMD EPYC).", "r²SCAN relaxation (5 atoms, 1,323 k-points, 6 steps): 10 s on 16 vCPUs (AMD EPYC).", "r²SCAN single point with band energies (5 atoms, 675 k-points, bands at 280 k-points): 12 s on 4 vCPUs (AMD EPYC).", "Together these used 8.3 vCPU-minutes."]}}